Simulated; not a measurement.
{"material": "amorphous B₀.₇Dy₀.₃O₁.₅ on 4H-SiC", "family": "amorphous insulators on GaN and silicon carbide", "design": {"channel": "4H-SiC", "host": "B", "guest": "Dy", "share": 0.3, "nitrogen": 0}, "what": "one cell of amorphous B₀.₇Dy₀.₃O₁.₅", "formula": "Dy15B35O75", "method": "Quenched from the melt with the learned potential PET-MAD, which also gave the vibrations, and relaxed with its cell in r²SCAN (our DFT code). The gap with vibrations is from one snapshot, so its difference from the gap at rest is noisy. A gap is at Γ. It passes over one filled level for every 20 anions, and up to as many empty ones that are spread over fewer than ten atoms. The optical permittivity is from r²SCAN in VASP.", "check_against_measurements": {"summary": "Barriers for holes were compared with 18 photoemission values from three groups, mostly of simple oxides on GaN. A change of insulator within one group's values was 0.63 eV off, against 1.03 eV for predicting no change, but among the metal oxides alone it was hardly better than predicting no change. Barriers for electrons failed the same check (1.6 eV off, no better than no change), and oxynitrides, the interface's own dipole and the other properties are unchecked.", "properties": {"barrier for holes": {"bar": "missed, with an error in a change of 0.63 eV, where 0.5 was allowed and predicting no change gives 1.03", "least_change_taken_as_resolved": "0.65 eV"}}, "failed": {"barrier for electrons": "an error in a change of 1.63 eV, against a bar of 0.50 and 1.60 for predicting no change"}}, "known_limit": "Against 12 measured cases on GaN and SiC, ten of this method's conduction edges were within about 0.8 eV, as often high as low. MgO's was about 3 eV too low, and that of an oxide of Al and Ti 1.5 eV too high. So a change in the barrier for electrons between insulators was no better than predicting none. Where our DFT code holds a lanthanide's 4f shell in the core, it uses pslibrary's PAW files with an added f projector. That projector was set by agreement with VASP, so a repeat in VASP isn't wholly independent.", "caveats": ["The learned potential treated Dy as Y. DFT has Dy with its 4f shell in the core, so the edges leave out any 4f levels.", "By our own rule, a cell is partly crystallised if its cations' strongest Bragg peak is over half a perfect crystal's. Glassy ones have 0.15 to 0.4 of it, and some lie between.", "The hybrid's gaps of these glasses can miss those of real films by about 2 eV either way. Silica's is 9.9 eV against a measured 8.9 (Afanas'ev and Stesmans, 2000), and MgO's barriers on GaN are 2.3 eV for holes and 0.1 for electrons, against a measured 1.2 and 2.8 (Supardan and colleagues, 2019)."], "quench_ps": 14.4, "partly_crystallised": false, "density_g_cm3": 4.18, "optical_permittivity_zz": 2.631, "gap_ev": {"r2scan": 5.123, "hse06": 6.245, "dielectric_dependent_pbe0": 8.262, "dielectric_dependent_pbe0_with_vibrations": 7.956}, "cations": {"B": {"anions_around": 3.057, "median_bond_angstrom": 1.376}, "Dy": {"anions_around": 7.067, "median_bond_angstrom": 2.343}}, "largest_force_left_ev_angstrom": 0.045, "structure_from_learned_potential": {"lattice_angstrom": [[11.733, 0.0, 0.0], [0.0, 11.733, 0.0], [0.0, 0.0, 11.733]], "sites_fractional": [["O", 0.9786, 0.0675, 0.913], ["O", 0.7828, 0.088, 0.9577], ["Dy", 0.0755, 0.2394, 0.1266], ["O", 0.9268, 0.8783, 0.9849], ["B", 0.9835, 0.2804, 0.332], ["O", 0.8058, 0.7089, 0.2111], ["O", 0.5085, 0.848, 0.7639], ["B", 0.7111, 0.0342, 0.8848], ["B", 0.8587, 0.7767, 0.6193], ["O", 0.2265, 0.1176, 0.1117], ["O", 0.3597, 0.2886, 0.6094], ["O", 0.5469, 0.3125, 0.7854], ["Dy", 0.5486, 0.3549, 0.5921], ["B", 0.7349, 0.9115, 0.7088], ["O", 0.1085, 0.2892, 0.6547], ["B", 0.4671, 0.7483, 0.7321], ["O", 0.2952, 0.4869, 0.4084], ["Dy", 0.2737, 0.9857, 0.4071], ["O", 0.927, 0.8654, 0.5919], ["B", 0.9912, 0.9516, 0.9212], ["O", 0.7132, 0.9849, 0.6209], ["O", 0.4168, 0.1051, 0.3311], ["O", 0.6128, 0.5378, 0.5651], ["B", 0.2586, 0.7549, 0.7705], ["O", 0.8344, 0.9799, 0.4552], ["O", 0.0898, 0.9968, 0.3465], ["B", 0.0503, 0.5434, 0.4306], ["O", 0.6321, 0.2679, 0.2679], ["O", 0.9615, 0.8365, 0.395], ["O", 0.3806, 0.4067, 0.9899], ["O", 0.3656, 0.8698, 0.5218], ["B", 0.8003, 0.3276, 0.729], ["B", 0.5183, 0.5749, 0.6205], ["O", 0.7483, 0.2782, 0.8212], ["O", 0.618, 0.2573, 0.97], ["O", 0.0416, 0.413, 0.803], ["B", 0.2207, 0.1176, 0.9932], ["B", 0.6351, 0.2868, 0.8552], ["O", 0.0821, 0.4281, 0.0977], ["O", 0.4269, 0.5054, 0.621], ["B", 0.8934, 0.1306, 0.9621], ["O", 0.351, 0.127, 0.7275], ["Dy", 0.2501, 0.4445, 0.5913], ["Dy", 0.7343, 0.588, 0.7062], ["O", 0.1428, 0.5305, 0.9302], ["O", 0.5379, 0.3947, 0.398], ["B", 0.5771, 0.2916, 0.3608], ["O", 0.5099, 0.4957, 0.1353], ["Dy", 0.0455, 0.7156, 0.9179], ["O", 0.5997, 0.0653, 0.8884], ["B", 0.113, 0.5245, 0.0442], ["O", 0.8727, 0.6675, 0.5751], ["B", 0.1966, 0.9005, 0.914], ["B", 0.0195, 0.3334, 0.7214], ["O", 0.9119, 0.2967, 0.7044], ["O", 0.4013, 0.0999, 0.5287], ["O", 0.9125, 0.2262, 0.0206], ["O", 0.1972, 0.2174, 0.9413], ["O", 0.7644, 0.7958, 0.686], ["O", 0.6613, 0.91, 0.1085], ["O", 0.7467, 0.946, 0.817], ["B", 0.4447, 0.4503, 0.0618], ["B", 0.86, 0.6438, 0.4578], ["O", 0.9969, 0.0588, 0.1667], ["O", 0.5844, 0.1021, 0.097], ["O", 0.1909, 0.8226, 0.0068], ["B", 0.9112, 0.8966, 0.4783], ["Dy", 0.398, 0.0496, 0.1468], ["O", 0.2747, 0.8606, 0.8235], ["O", 0.5522, 0.7274, 0.0259], ["O", 0.8948, 0.6321, 0.8123], ["Dy", 0.6815, 0.601, 0.0828], ["Dy", 0.3511, 0.2824, 0.8421], ["O", 0.2447, 0.0155, 0.9372], ["B", 0.1111, 0.1867, 0.5913], ["B", 0.0517, 0.99, 0.235], ["B", 0.072, 0.862, 0.3482], ["O", 0.5526, 0.2071, 0.449], ["O", 0.8792, 0.6178, 0.0138], ["O", 0.161, 0.6988, 0.7725], ["O", 0.7435, 0.4022, 0.6635], ["Dy", 0.47, 0.5499, 0.3264], ["O", 0.0474, 0.8685, 0.2148], ["O", 0.7722, 0.4542, 0.1395], ["B", 0.9146, 0.19, 0.5135], ["B", 0.3339, 0.1668, 0.6138], ["O", 0.4533, 0.6886, 0.4523], ["B", 0.2346, 0.5439, 0.3287], ["Dy", 0.2186, 0.7691, 0.1834], ["O", 0.0804, 0.9055, 0.8616], ["O", 0.5452, 0.6629, 0.697], ["O", 0.2951, 0.6018, 0.2466], ["Dy", 0.7571, 0.2688, 0.1378], ["O", 0.6254, 0.6445, 0.2693], ["O", 0.1136, 0.5488, 0.3294], ["O", 0.8081, 0.1511, 0.5536], ["O", 0.0916, 0.2498, 0.3178], ["O", 0.3563, 0.7121, 0.7193], ["O", 0.7622, 0.0644, 0.1878], ["O", 0.925, 0.3268, 0.2391], ["O", 0.4542, 0.913, 0.0191], ["B", 0.5295, 0.8333, 0.0347], ["B", 0.4574, 0.1383, 0.434], ["B", 0.7834, 0.0395, 0.5449], ["O", 0.0107, 0.1387, 0.5566], ["B", 0.8353, 0.6012, 0.9073], ["O", 0.0846, 0.5115, 0.5307], ["O", 0.3231, 0.9126, 0.2404], ["O", 0.169, 0.8067, 0.3746], ["O", 0.7645, 0.6864, 0.4106], ["O", 0.243, 0.431, 0.7844], ["O", 0.9153, 0.2681, 0.43], ["O", 0.2121, 0.1376, 0.5681], ["B", 0.7297, 0.6819, 0.2968], ["B", 0.5568, 0.1471, 0.9812], ["O", 0.723, 0.5641, 0.8937], ["O", 0.4369, 0.1503, 0.9661], ["B", 0.1458, 0.4558, 0.8381], ["Dy", 0.8543, 0.8998, 0.1536], ["B", 0.407, 0.7779, 0.4872], ["B", 0.6693, 0.0252, 0.132], ["Dy", 0.9364, 0.5216, 0.1878], ["Dy", 0.4159, 0.9908, 0.836], ["O", 0.9339, 0.5745, 0.4002], ["O", 0.0933, 0.6279, 0.0953]]}, "structure_after_r2scan": {"lattice_angstrom": [[11.644, -0.203, -0.06], [-0.203, 11.85, -0.196], [-0.06, -0.196, 11.57]], "sites_fractional": [["O", 0.9818, 0.0617, 0.9154], ["O", 0.7857, 0.0886, 0.9591], ["Dy", 0.0797, 0.2447, 0.1315], ["O", 0.9266, 0.875, 0.986], ["B", 0.9754, 0.2819, 0.3365], ["O", 0.8033, 0.7162, 0.2067], ["O", 0.5191, 0.851, 0.7535], ["B", 0.7134, 0.0345, 0.8814], ["B", 0.8565, 0.7815, 0.6056], ["O", 0.2291, 0.123, 0.1215], ["O", 0.3587, 0.2823, 0.617], ["O", 0.5468, 0.3113, 0.7865], ["Dy", 0.5475, 0.3563, 0.593], ["B", 0.7234, 0.9078, 0.7055], ["O", 0.1079, 0.2856, 0.649], ["B", 0.4753, 0.7475, 0.7341], ["O", 0.297, 0.4863, 0.4142], ["Dy", 0.274, 0.9839, 0.4098], ["O", 0.9187, 0.8669, 0.5596], ["B", 0.9941, 0.9477, 0.925], ["O", 0.6931, 0.9793, 0.6211], ["O", 0.4153, 0.1051, 0.3281], ["O", 0.6084, 0.5413, 0.5572], ["B", 0.2632, 0.7498, 0.7744], ["O", 0.7966, 0.9735, 0.4437], ["O", 0.0995, 0.01, 0.3345], ["B", 0.0523, 0.5375, 0.4347], ["O", 0.6292, 0.2696, 0.2651], ["O", 0.9406, 0.8724, 0.3548], ["O", 0.3727, 0.3873, 0.0074], ["O", 0.3411, 0.8646, 0.533], ["B", 0.7988, 0.3328, 0.7223], ["B", 0.5182, 0.5741, 0.6228], ["O", 0.7507, 0.2825, 0.816], ["O", 0.6238, 0.2593, 0.9694], ["O", 0.0447, 0.4146, 0.7978], ["B", 0.2235, 0.1141, 0.0012], ["B", 0.6381, 0.2888, 0.8538], ["O", 0.0814, 0.4286, 0.0991], ["O", 0.4272, 0.5008, 0.6278], ["B", 0.8999, 0.1283, 0.9637], ["O", 0.3468, 0.1177, 0.7281], ["Dy", 0.2501, 0.4351, 0.5941], ["Dy", 0.7362, 0.5923, 0.7054], ["O", 0.1481, 0.5301, 0.9347], ["O", 0.5273, 0.3915, 0.3954], ["B", 0.5726, 0.2927, 0.3582], ["O", 0.5043, 0.5034, 0.1408], ["Dy", 0.0477, 0.7125, 0.9229], ["O", 0.6032, 0.0685, 0.8822], ["B", 0.1141, 0.5245, 0.048], ["O", 0.8795, 0.6689, 0.5768], ["B", 0.2032, 0.8946, 0.9218], ["B", 0.0192, 0.3348, 0.713], ["O", 0.9089, 0.3033, 0.6906], ["O", 0.4024, 0.0981, 0.5282], ["O", 0.9204, 0.2272, 0.0199], ["O", 0.1981, 0.2056, 0.9424], ["O", 0.7646, 0.7982, 0.6761], ["O", 0.6596, 0.9171, 0.1032], ["O", 0.7471, 0.9447, 0.8149], ["B", 0.4378, 0.444, 0.0736], ["B", 0.8658, 0.6399, 0.459], ["O", 0.9965, 0.0667, 0.1608], ["O", 0.5891, 0.1073, 0.0953], ["O", 0.1978, 0.8157, 0.011], ["B", 0.8869, 0.9054, 0.4526], ["Dy", 0.3969, 0.0398, 0.1411], ["O", 0.2791, 0.8569, 0.8275], ["O", 0.5872, 0.7454, 0.019], ["O", 0.895, 0.633, 0.8141], ["Dy", 0.6762, 0.601, 0.0808], ["Dy", 0.351, 0.2748, 0.8415], ["O", 0.2568, 0.0085, 0.9553], ["B", 0.1078, 0.1811, 0.585], ["B", 0.0621, 0.002, 0.2203], ["B", 0.0645, 0.8799, 0.3305], ["O", 0.5534, 0.2107, 0.4498], ["O", 0.883, 0.6109, 0.0165], ["O", 0.1648, 0.691, 0.7762], ["O", 0.7394, 0.4062, 0.6605], ["Dy", 0.475, 0.5549, 0.342], ["O", 0.0579, 0.8818, 0.1961], ["O", 0.7679, 0.4543, 0.1403], ["B", 0.9055, 0.1815, 0.5129], ["B", 0.332, 0.1605, 0.6158], ["O", 0.45, 0.6937, 0.4743], ["B", 0.2386, 0.5454, 0.3363], ["Dy", 0.2187, 0.7646, 0.1904], ["O", 0.0863, 0.9018, 0.8691], ["O", 0.5507, 0.6593, 0.7055], ["O", 0.3013, 0.6076, 0.2595], ["Dy", 0.7573, 0.2708, 0.1363], ["O", 0.6248, 0.6514, 0.2748], ["O", 0.1175, 0.5494, 0.335], ["O", 0.8016, 0.1399, 0.5589], ["O", 0.0865, 0.2612, 0.3266], ["O", 0.3623, 0.7091, 0.7238], ["O", 0.7649, 0.0659, 0.191], ["O", 0.9206, 0.3291, 0.2422], ["O", 0.4709, 0.9115, 0.0174], ["B", 0.5658, 0.8526, 0.041], ["B", 0.4578, 0.1387, 0.4328], ["B", 0.7619, 0.0325, 0.5426], ["O", 0.0045, 0.133, 0.55], ["B", 0.8361, 0.5968, 0.9087], ["O", 0.0834, 0.5027, 0.535], ["O", 0.3282, 0.9067, 0.245], ["O", 0.1469, 0.8148, 0.372], ["O", 0.7764, 0.6896, 0.4095], ["O", 0.249, 0.4257, 0.7908], ["O", 0.9017, 0.2573, 0.4289], ["O", 0.2088, 0.1319, 0.5643], ["B", 0.733, 0.6879, 0.2963], ["B", 0.5604, 0.1494, 0.9782], ["O", 0.7229, 0.5575, 0.8916], ["O", 0.4404, 0.1491, 0.9631], ["B", 0.1508, 0.4546, 0.8403], ["Dy", 0.8572, 0.9026, 0.158], ["B", 0.3935, 0.7775, 0.5059], ["B", 0.6709, 0.0331, 0.1307], ["Dy", 0.9347, 0.5189, 0.1889], ["Dy", 0.4209, 0.987, 0.8366], ["O", 0.9355, 0.5678, 0.4014], ["O", 0.0934, 0.6268, 0.1015]]}, "run_times": ["r²SCAN and HSE06 on the channel's crystal in our DFT code (8 atoms): 8 s on 16 vCPUs (Intel Xeon).", "melt, quench and vibrations of the glass with PET-MAD, 6 runs (125 atoms): 1,876 to 4,051 s each on 4 vCPUs (AMD EPYC, Intel Xeon).", "r²SCAN relaxation of the glass in our DFT code, 6 runs (125 atoms): 214 to 1,326 s each on 16 vCPUs (AMD EPYC, Intel Xeon).", "levels of the glass in our DFT code, once with HSE06 and twice with dielectric-dependent PBE0, 6 runs (125 atoms): 291 to 507 s each on 16 vCPUs (AMD EPYC, Intel Xeon).", "melt and quench of the insulator on the channel with PET-MAD, 10 runs (290 atoms): 1,054 to 2,074 s each on 16 vCPUs (AMD EPYC, Intel Xeon).", "r²SCAN relaxation of the stack in our DFT code, 10 runs (386 atoms): 244 to 635 s each on 16 vCPUs (AMD EPYC, Intel Xeon)."]}